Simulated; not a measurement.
{"formula": "Ni2RuRh5", "space_group": "I4/mmm", "property": "plasma frequency and Fermi velocity", "method": {"name": "r²SCAN", "program": "The DFT code and BoltzTraP2 26.3.1", "known_error": "In our tests on 28 metals, its plasma frequencies missed the measured ones by 13% in the median and were mostly too high, most of all in the magnets Fe and FeSn, at 1.7 and 2.6 times the measured."}, "notes": ["BoltzTraP2 interpolated the bands from 1183 irreducible k-points. The sums over the Fermi surface are at 300 K, without spin–orbit coupling. The plasma frequency is Drude's, unscreened. All electrons are taken to have one mean free path λ, which isn't calculated. Correlations that make electrons heavier are left out.", "These are the figures of the magnetic order that is given, and can change much with that order.", "The remaining notes are on the crystal's structure and ground state.", "r²SCAN can give a metal moments that are too large, or that the real one lacks, and can choose the wrong order."], "caution": "The crystal's structure or ground state is in some doubt; see the notes after the results.", "values": {"plasma_frequency_eV": 6.91, "rms_fermi_velocity_1e5_m_per_s": 5.26, "resistivity_times_mean_free_path_1e-16_ohm_m2": 5.76, "lowest_plasma_frequency_eV": 6.88, "highest_plasma_frequency_eV": 6.93, "resistivity_times_mean_free_path_along_best_axis_1e-16_ohm_m2": 5.7, "resistivity_times_mean_free_path_along_worst_axis_1e-16_ohm_m2": 5.86, "spin_polarisation_of_current_percent": -8}, "structure": {"cell": {"a": 5.318, "c": 7.449}, "sites": [["Ni", "4c", 0, 0.5, 0], ["Ru", "2a", 0, 0, 0], ["Rh", "2b", 0, 0, 0.5], ["Rh", "8f", 0.25, 0.25, 0.25]], "relaxed_in": "r²SCAN", "starting_structure": "a calculated one from the Alexandria database"}, "ground_state": {"method": "r²SCAN", "program": "dft", "energy_above_hull_meV_per_atom": 60, "magnetic_order": "ferromagnetic"}, "notes_on_the_results": {"notes": ["The plasma frequency is 6.93 eV in the ab plane and 6.88 along c, with a root mean square of 6.91.", "The resistivity times λ is 5.70 × 10⁻¹⁶ Ω m² in the ab plane and 5.86 along c, with a harmonic mean of 5.76.", "The mean plasma frequency is 4.69 eV for the majority spin and 5.07 eV for the minority spin, which add in squares. In these sums the two spins have 0.35 and 0.52 states per eV and atom, with root-mean-square velocities of 5.61 and 5.00 × 10⁵ m/s. With one relaxation time, the current's spin polarisation is 8%, in favour of the minority spin.", "The remaining notes are on the crystal's structure and ground state.", "The ground state leaves out spin–orbit coupling, which is strong on Ru, and can change or remove the moments, and with them the order and any gap."]}, "run_times": {"this_property": ["r²SCAN single point with band energies, 9 runs (8 atoms, 10×10×10 k-mesh, spin-polarised): from 13 s (bands at 452 k-points) to 42 s (bands at 320 k-points) on 16 vCPUs, summing to 3.6 min.", "BoltzTraP2, band interpolation and Boltzmann transport, 4 runs (8 atoms): from 20 s (29 bands, 75 irreducible k-points) to 40 s (30 bands, 1,183 irreducible k-points) on 4 vCPUs (Intel Xeon), summing to 1.8 min.", "Together these used 65 vCPU-minutes."]}}